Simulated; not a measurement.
{"formula": "Cs2In7Bi", "space_group": "P-4m2", "property": "relaxed structure and formation energy", "method": {"name": "r²SCAN", "program": "dft", "known_error": "On alloys and other crystals with few anions or none in our tests, it missed measured formation enthalpies by 0.05 eV per atom and volumes by 1.5% on average. Its competing phases and elements may have used any of our builds. Put on one zero, their energies agreed within 0.13 meV per atom in nine of ten, but about one magnetic run in fifty ended in another state."}, "notes": ["A learned potential took the relaxation's first steps, and DFT finished it. No distortion of lower symmetry was looked for, except any that an order of spins or orbitals brings, so the crystal may be unstable against one.", "The values with spin–orbit coupling rest on a further run, with no atom moved. All the others leave it out.", "The hull is built from a list of measured and predicted phases of these elements, in the same method. Most of those were relaxed by a learned potential and then loosely by DFT, which in a few left the potential's cell as it was.", "Without spin–orbit coupling, which lowers free atoms of Tl, Pb, Bi and Po, the cohesive energy is too high.", "The states at the Fermi level are averaged over about 0.1 eV.", "A label such as In1 counts that element's sites, in the structure's order.", "The formation energy is relative to bcc Cs, tetragonal In and rhombohedral Bi.", "Our list of phases has no other structure of this formula, so none was compared."], "values": {"formation_energy_eV_per_atom": -0.249, "energy_above_hull_meV_per_atom": 22, "cohesive_energy_eV_per_atom": 2.29, "band_gap_eV": 0.0, "states_at_fermi_level_per_eV_per_atom": 0.4, "unenhanced_sommerfeld_coefficient_mJ_per_K2_per_mol_of_atoms": 0.94, "density_g_per_cm3": 6.28, "volume_Å3_per_atom": 33.8, "magnetic_order": "none", "formation_energy_with_spin_orbit_eV_per_atom": -0.251, "band_gap_with_spin_orbit_eV": 0.0, "states_at_fermi_level_with_spin_orbit_per_eV_per_atom": 0.4, "dimensions_of_bonding": 3, "is_polar": false, "nearest_neighbours_Å": {"In–In": 2.96, "In–Bi": 3.11, "Cs–In": 3.96}, "neighbours": {"Cs": "14 In at 3.96 to 4.06 Å and 2 Bi at 4.06 Å", "In1 and In2": "8 In (4 at 3.04 and 4 at 3.69 Å) and 4 Cs at 4.04 Å", "In3": "4 In at 3.11 Å, 4 Bi at 3.69 Å and 4 Cs at 4.06 Å [distorted cuboctahedron]", "In4": "3 In (1 at 2.96 and 2 at 3.11 Å), 2 Bi at 3.11 Å and 4 Cs at 3.96 Å", "In5": "5 In (1 at 2.96 and 4 at 3.04 Å) and 4 Cs at 4.00 Å", "Bi": "8 In (4 at 3.11 and 4 at 3.69 Å) and 4 Cs at 4.06 Å [distorted cuboctahedron]"}, "lowest_mixture_of_other_formulas": [{"formula": "CsIn7", "space_group": "P4/mmm", "share_of_atoms": 0.72, "formation_energy_eV_per_atom": -0.18, "structure_is_by_analogy": true}, {"formula": "Cs7In4Bi6", "space_group": "P-1", "share_of_atoms": 0.255, "formation_energy_eV_per_atom": -0.52, "structure_is_from": "the Materials Project"}, {"formula": "CsIn2Bi2", "space_group": "I4/mmm", "share_of_atoms": 0.025, "formation_energy_eV_per_atom": -0.35, "structure_is_from": "Alexandria"}], "energy_above_that_mixture_meV_per_atom": 22}, "structure": {"cell": {"a": 5.225, "c": 12.381}, "sites": [["Cs", "2g", 0, 0.5, 0.2487], ["In", "1a", 0, 0, 0], ["In", "1b", 0.5, 0.5, 0], ["In", "1c", 0.5, 0.5, 0.5], ["In", "2g", 0, 0.5, 0.6356], ["In", "2g", 0, 0.5, 0.8748], ["Bi", "1d", 0, 0, 0.5]], "relaxed_in": "r²SCAN", "before_relaxation": {"source": "a calculated one from the Alexandria database", "space_group": "P-4m2", "cell": {"a": 5.243, "c": 12.673}, "sites": [["Cs", "2g", 0, 0.5, 0.2495], ["In", "1a", 0, 0, 0], ["In", "1b", 0.5, 0.5, 0], ["In", "1c", 0.5, 0.5, 0.5], ["In", "2g", 0, 0.5, 0.6362], ["In", "2g", 0, 0.5, 0.8733], ["Bi", "1d", 0, 0, 0.5]]}}, "notes_on_the_results": {"notes": ["The relaxed crystal is itself among the listed phases, one from Alexandria.", "No moments survive from a start with parallel spins."]}, "run_times": {"relaxation_and_ground_state": ["The learned potential PET-MAD, first guess at the structure, which DFT may not use (10 atoms): 12 s on 4 vCPUs (Intel Xeon).", "r²SCAN single point, 4 runs (10 atoms): from 10 s (100 k-points, light settings) to 39 s (100 k-points, spin-polarised, light settings) on 4 vCPUs (Intel Xeon), summing to 85 s.", "r²SCAN relaxation (10 atoms, 147 k-points, 5 steps): 16 s on 16 vCPUs (Intel Xeon).", "r²SCAN single point with band energies (10 atoms, 128 k-points, bands at 85 k-points): 15 s on 16 vCPUs (Intel Xeon).", "r²SCAN single point with density of states (10 atoms, 64 k-points, 512-point k-mesh for the density of states): 30 s on 4 vCPUs (Intel Xeon).", "r²SCAN+SOC single point with density of states (10 atoms, 64 k-points, 512-point k-mesh for the density of states): 72 s on 16 vCPUs (Intel Xeon).", "Together these used 36 vCPU-minutes."]}}